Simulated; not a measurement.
{"formula": "Ag2SnTeO6", "space_group": "C2/m", "property": "orbital make-up of the electronic states", "method": {"name": "r²SCAN, with Löwdin's projections of the states", "program": "our DFT code", "known_error": "In our tests on 61 crystals, our DFT code and VASP agreed within 0.05 eV on a centre and 1 point on a share nine times in ten, but another choice of orbitals often changes a share by 10 to 60% of itself, and typically moves a centre by 0.1 eV, or by 0.3 for an early metal's d and 0.7 for a metal's p."}, "notes": ["Our DFT code projects the states on free atoms' orbitals, made orthogonal by Löwdin's method, and our own script averages over energy, so counts and shares are approximate.", "A shell's centre is the mean energy of the middle 80% of its filled states, over all its element's atoms, and its marks are the means around their 10% and 90% points. Its count includes its share of the bonds, so a formally empty shell has one too.", "What a shell has below the lowest energy that is counted, as in the 2s bands of N, O and F, is left out, so its count can be short.", "Energies are from the valence-band top, and states are counted down to −12 eV, or −17 for Sn 5s and Te 5s. A shell may have gaps between its marks, so its centre is a mean and needn't be a level. Weight in a distant band can pull a mark far out, and the centre too.", "The shares of the highest filled and the lowest empty state are means over any states that are degenerate with them. Those within 0.3 eV can differ, since a flatter band nearby can outweigh that state.", "The rest of the states lies in shells that aren't named, such as most elements' outer s, or in no orbital, as between the atoms. Most metals' empty p shells aren't projected on, so their neighbours' counts and shares take in part of that weight.", "These states are calculated without spin–orbit coupling, which would split Sn 5p and Te 5p.", "The remaining notes are on the crystal's structure and ground state.", "The ground state's two gaps alone don't show whether spin–orbit coupling has inverted the bands.", "r²SCAN puts Cu's and Ag's filled d levels too high, so such a compound's gap is typically 0.8 to 1.5 eV too narrow, and can close."], "values": {"filled_shells": {"Ag 4d": {"electrons_per_atom": 9.9, "centre_eV": -1.25, "lower_mark_eV": -3.3, "upper_mark_eV": -0.3}, "Sn 5s": {"electrons_per_atom": 0.6, "centre_eV": -7.95, "lower_mark_eV": -11.0, "upper_mark_eV": -3.2}, "Sn 5p": {"electrons_per_atom": 0.9, "centre_eV": -5.68, "lower_mark_eV": -8.9, "upper_mark_eV": -2.9}, "Te 5s": {"electrons_per_atom": 0.7, "centre_eV": -10.75, "lower_mark_eV": -11.7, "upper_mark_eV": -6.1}, "Te 5p": {"electrons_per_atom": 1.3, "centre_eV": -6.69, "lower_mark_eV": -8.4, "upper_mark_eV": -3.8}, "O 2p": {"electrons_per_atom": 5.1, "centre_eV": -3.52, "lower_mark_eV": -7.1, "upper_mark_eV": -0.7}}, "shares_within_0.3_eV_of_the_valence_band_top_percent": {"Ag 4d": 58, "O 2p": 41, "the rest": 1}, "shares_within_0.3_eV_of_the_conduction_band_bottom_percent": {"O 2p": 39, "Sn 5s": 12, "Te 5s": 11, "Ag 4d": 9, "the rest": 29}, "shares_of_the_highest_filled_state_percent": {"Ag 4d": 55, "O 2p": 44, "the rest": 1}, "shares_of_the_lowest_empty_state_percent": {"O 2p": 36, "Sn 5s": 11, "Ag 4d": 10, "Te 5s": 9, "the rest": 34}}, "structure": {"cell": {"a": 9.539, "b": 5.59, "c": 5.535, "beta": 125.55}, "sites": [["Ag", "4i", 0.2501, 0, 0.7571], ["Sn", "2a", 0, 0, 0], ["Te", "2d", 0, 0.5, 0.5], ["O", "4i", 0.2589, 0, 0.3538], ["O", "8j", 0.0507, 0.2573, 0.7903]], "relaxed_in": "r²SCAN", "starting_structure": "a calculated one from the Alexandria database"}, "ground_state": {"method": "r²SCAN", "program": "our DFT code", "energy_above_hull_meV_per_atom": 71, "magnetic_order": "none"}, "run_times": {"this_property": ["Our DFT code, r²SCAN single point with density of states (10 atoms, 9×9×9 k-mesh, 14×14×14 k-mesh for the density of states): 59 s on 16 vCPUs (Intel Xeon)."]}}